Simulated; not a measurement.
{"fragment": "Rh(CH3C(O)CHC(CH2)O)(acac)2", "formula": "RhC15H20O6", "abbreviations": {"acac": "acetylacetonate, C5H7O2"}, "face": "Rh(100)", "about": "Part of a network of reactions for the thermal atomic layer deposition of Rh on itself. The slab was cut from the crystal at rev-vdW-DF2's lattice (a = 3.811 Å), and is 7.6 Å thick, with its lowest 60% of atoms held. In rev-vdW-DF2 its surface energy is 14% above that of the lowest face that was tried, (111). In rev-vdW-DF2's tests of this slab with Cl, CO and an adatom, a finer k-mesh than the energies' moved an energy of adsorption by up to 0.01 eV (0.6%), a wider cell (where the site was the same) by 0.007 eV (0.4%), and more held layers by 0.02 eV (1.1%), where the percentages are of those energies' mean size.", "method": "Plane-wave PAW DFT. rev-vdW-DF2 made the structures and vibrations, from starts that learned potentials proposed, and r²SCAN+rVV10, optB88-vdW and RPBE are single points on those structures. optB88-vdW is close kin to rev-vdW-DF2, so their agreement shows little, and RPBE has no dispersion, so it binds large fragments too weakly. A star marks what is adsorbed. Each fragment is alone in its cell on a clean face, where a film that grows is crowded and rough. Energies are electronic, with no zero-point energy unless they say so. The slab is Rh125, with its lowest 75 atoms held, in a cell of 1.82 nm² by 25 Å, with a dipole correction. Its k-mesh is 2×2 shifted for structures and 3×3 shifted for energies, which are extrapolated from a Gaussian smearing of 0.2 eV. Each energy had a search for lower electronic states. rev-vdW-DF2's also tested for a magnet, and the other methods have spin only where it found one. Free molecules and solids were relaxed in rev-vdW-DF2 too, in cells and meshes of their own, and each method has one cutoff for them and the slab. Atoms count as bonded within 1.22 times the sum of their covalent radii plus 0.1 Å, and hollows of different stacking aren't told apart. Wavenumbers are with the slab held still, so by the reduced mass the stretch of a bond to one of its atoms is too low, by up to about half where that atom is much the lighter.", "search": "The learned potential PET-MAD relaxed 112 starts, which were made by docking it at random sites. It then tried 96 changes to the lowest. Another learned potential relaxed 144 more starts. DFT relaxed 4 of the proposed structures.", "known_errors": ["Against 9 binding energies of H, O and small molecules on Ru, Rh and Ir, derived from measurements, the mean absolute error was 0.33 eV (29% of the mean size) in rev-vdW-DF2, 0.49 (43%) in r²SCAN+rVV10, 0.33 (29%) in optB88-vdW and 0.29 (25%) in RPBE. In rev-vdW-DF2, all of them were too strong. RPBE's error is mostly that of NH₃ and two alkanes, which it binds too weakly or not at all. In rev-vdW-DF2, 7 differences between them of over 0.2 eV (0.61 on average) were 25% off, and 100% had the right sign. So rev-vdW-DF2 missed our pass mark (0.2 eV and 25%, with differences under 50% off and 85% right in sign). Trends between faces are barely tested. No measured case had a halogen, a precursor or a large ligand, or was on Mo or a compound.", "In all 26 whole reactions that were checked against tabulated enthalpies (of metal halides, carbonyls and RuO₄), all four methods put the way from the gaseous precursor to the film too far uphill, by a mean 1.6 to 1.9 eV a molecule (47% to 57% of the mean size). Their spread doesn't show this error, and how it's shared among the steps is unknown.", "A random 75 early fragments were searched again, about three times as hard and from another seed. In rev-vdW-DF2 that found a state over 0.1 eV lower (3% of a mean formation energy) in 6 of them, by at most 0.8 eV. The larger ones among them had had about 50 to 65 starts on PET-MAD, where later ones have 112."], "first_starts_that_became_something_else_on_PET-MAD": {"Rh(CH3C(O)CC(CH2)O)(acac)2* + H*": 4, "Rh(CH3C(O)CHC(CH)O)(acac)2* + H*": 4, "Rh(acac)2* + CH3C(O)CHC(CH2)O*": 4, "Rh(CH3C(O)CHC(CH2)O)(acac)* + acac*": 2, "others": 10}, "formation_energy_eV": {"reaction": "Rh(solid) + 15 CH4(g) + 6 H2O(g) → Rh(CH3C(O)CHC(CH2)O)(acac)2* + 26 H2(g)", "rev-vdW-DF2": 12.45, "r²SCAN+rVV10": 13.25, "optB88-vdW": 11.88, "RPBE": 20.29, "range": "8.41 eV, 58% of their mean size (1.37 eV without RPBE)", "signs": "agree"}, "in_rev-vdW-DF2": {"bonded": "Rh to 1 Rh; C to 1 Rh (×6); O to 1 Rh (×4); C to 2 Rh (×2)", "bonds_to_the_slab_Å": {"Rh1–Rh(s)": [2.49], "C2–Rh(s)": [2.12], "C7–Rh(s)": [2.18], "C19–Rh(s)": [2.22], "O20–Rh(s)": [2.01], "C21–Rh(s)": [2.29, 2.44], "C23–Rh(s)": [2.13], "O28–Rh(s)": [2.34], "C33–Rh(s)": [2.2], "O34–Rh(s)": [2.01], "C35–Rh(s)": [2.29, 2.44], "C37–Rh(s)": [2.14], "O42–Rh(s)": [2.17]}, "own_bonds_Å": {"C2–C5": 1.45, "Rh1–O6": 2.01, "C5–O6": 1.3, "C5–C7": 1.46, "C7–C9": 1.44, "C9–C10": 1.5, "Rh1–O14": 1.97, "C9–O14": 1.28, "C15–C19": 1.51, "C19–O20": 1.32, "C19–C21": 1.46, "C21–C23": 1.48, "C23–C24": 1.51, "Rh1–O28": 2.09, "C23–O28": 1.35, "C29–C33": 1.52, "C33–O34": 1.33, "C33–C35": 1.47, "C35–C37": 1.47, "C37–C38": 1.51, "Rh1–O42": 2.16, "C37–O42": 1.37}, "bader_charge_e": -1.36, "bader_charges_e": {"Rh1": 0.89, "C2": -0.12, "C5": 0.71, "O6": -1.07, "C7": -0.11, "C9": 0.74, "C10": 0.01, "O14": -1.04, "C15": 0.02, "C19": 0.61, "O20": -1.01, "C21": -0.13, "C23": 0.55, "C24": 0.01, "O28": -1.0, "C29": 0.02, "C33": 0.59, "O34": -1.01, "C35": -0.13, "C37": 0.51, "C38": 0.03, "O42": -1.01}, "work_function_eV": {"clean": 5.37, "with_it": 4.35}, "d_band_centre_of_the_bonded_atoms_when_clean_eV": -1.69, "largest_move_of_a_slab_atom_Å": 0.12, "wavenumbers_cm-1": "55 60 83 95 99 108 113 119 134 142 146 156 157 165 166 186 190 198 206 211 215 235 237 251 255 262 271 277 298 303 307 319 320 327 400 401 408 413 417 428 458 473 476 506 520 528 567 573 606 611 623 642 670 696 785 803 810 849 854 873 883 899 919 934 942 950 971 977 981 983 991 994 1001 1003 1013 1097 1120 1144 1152 1155 1198 1226 1232 1251 1263 1330 1332 1338 1348 1350 1365 1375 1377 1386 1400 1401 1404 1405 1408 1410 1412 1414 1419 1425 1426 1456 2900 2901 2906 2918 2919 2953 2955 2977 2983 2993 3002 3004 3017 3018 3026 3039 3045 3058 3061 3081", "poses_and_their_eV_above_it_on_the_structures_mesh": [["Rh to 1 Rh; C to 1 Rh (×6); O to 1 Rh (×4); C to 2 Rh (×2)", 0.0], ["Rh to 3 Rh; C to 1 Rh (×8); O to 1 Rh (×5); C to 2 Rh (×2)", 0.13], ["Rh to 2 Rh; C to 1 Rh (×7); O to 2 Rh; O to 1 Rh (×2); C to 2 Rh", 0.19], ["Rh to 1 Rh; C to 1 Rh (×7); O to 1 Rh (×2); C to 2 Rh; O to 2 Rh", 0.26]], "structure_Å": "Rh1 0.00 0.00 2.40; C2 2.99 -3.01 2.22; H3 2.39 -3.84 2.59; H4 4.04 -3.07 2.53; C5 2.37 -1.71 2.38; O6 1.10 -1.66 2.64; C7 3.21 -0.52 2.26; H8 4.29 -0.71 2.40; C9 2.78 0.77 2.72; C10 3.80 1.77 3.20; H11 4.78 1.61 2.73; H12 3.91 1.64 4.29; H13 3.45 2.80 3.01; O14 1.56 1.12 2.86; C15 -1.86 6.12 2.95; H16 -1.39 7.04 2.56; H17 -1.51 5.97 3.99; H18 -2.95 6.24 2.95; C19 -1.41 4.94 2.12; O20 -0.10 4.81 2.00; C21 -2.32 3.80 2.00; H22 -3.32 4.02 2.37; C23 -2.02 2.36 2.14; C24 -2.97 1.63 3.05; H25 -2.95 0.55 2.90; H26 -2.68 1.85 4.10; H27 -4.01 1.98 2.90; O28 -0.75 1.93 2.09; C29 -5.90 -2.72 2.96; H30 -6.88 -2.35 2.62; H31 -5.75 -2.37 4.00; H32 -5.90 -3.81 2.95; C33 -4.81 -2.12 2.08; O34 -4.85 -0.80 2.00; C35 -3.54 -2.86 2.02; H36 -3.64 -3.87 2.41; C37 -2.15 -2.37 2.12; C38 -1.28 -3.21 3.02; H39 -1.72 -4.20 3.17; H40 -1.19 -2.70 4.00; H41 -0.26 -3.33 2.63; O42 -1.86 -1.04 2.05; Rh(s) 0.36 -0.33 -0.04; Rh(s) 3.05 -3.06 0.09; Rh(s) 3.07 -0.33 0.10; Rh(s) -2.33 5.08 0.10; Rh(s) 0.39 5.06 0.07; Rh(s) -2.42 2.35 0.05; Rh(s) 0.35 2.34 0.07; Rh(s) -5.03 -3.02 0.09; Rh(s) -5.04 -0.31 0.06; Rh(s) -2.29 -3.07 0.10; Rh(s) -2.32 -0.35 0.04"}, "run_times": ["a search for a fragment's poses with the learned potential PET-MAD (167 atoms): 2,492 s on 16 vCPUs (AMD EPYC).", "relaxations with a learned potential, and not DFT (167 atoms): 50 s on one shared H100.", "rev-vdW-DF2 relaxation of a slab, 5 runs (125 to 167 atoms): 209 to 4,800 s each on 16 vCPUs (AMD EPYC, Intel Xeon).", "a run of the DFT code that needed more memory, 2 runs (125 to 167 atoms): 297 to 912 s each on 16 vCPUs (AMD EPYC, Intel Xeon).", "rev-vdW-DF2 single point on a slab, with a search for lower electronic states, 2 runs (125 to 167 atoms): 585 to 1,073 s each on 32 vCPUs (AMD EPYC, Intel Xeon).", "r²SCAN+rVV10 single point on a slab, with a search for lower electronic states, 2 runs (125 to 167 atoms): 561 to 1,406 s each on 16 vCPUs (Intel Xeon).", "optB88-vdW single point on a slab, with a search for lower electronic states, 2 runs (125 to 167 atoms): 151 to 172 s each on 16 vCPUs (AMD EPYC).", "RPBE single point on a slab, with a search for lower electronic states, 2 runs (125 to 167 atoms): 124 to 285 s each on 16 vCPUs (AMD EPYC, Intel Xeon).", "rev-vdW-DF2 single point on a slab, with a search for lower electronic states (125 atoms): 210 s on 16 vCPUs (Intel Xeon).", "rev-vdW-DF2 force constants of an adsorbate by finite differences in the DFT code, 7 runs (167 atoms): 1,986 to 6,871 s each on 16 vCPUs (AMD EPYC, Intel Xeon)."]}